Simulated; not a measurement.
{"formula": "V4Ru5In", "space_group": "P4/mmm", "property": "magnetic ground state among collinear orders", "method": {"name": "r²SCAN", "program": "dft", "known_error": "On metals of V to Ni other than oxides and halides in our tests, it told rightly whether a magnet has a net moment or is an antiferromagnet in 82 of 96, made strong magnets' net moments 14% too large on average, and gave moments to 13 of 22 that have no magnetic order. Its competing phases and elements may have used any of our builds. Put on one zero, their energies agreed within 0.13 meV per atom in nine of ten, but about one magnetic run in fifty ended in another state."}, "notes": ["The moments are spins alone, and a site's is that within a sphere whose radius is about 0.4 of its atom's shortest bond.", "A label such as V1 counts that element's sites, in the structure's order.", "The polarisation is averaged over about 0.1 eV.", "Moments that are too large can reverse the polarisation's sign, as they do in iron.", "In our tests r²SCAN made most magnetic metals' net moments too large, a few by over half. A weak moment can be several times too large, and even a large one may not be real."], "caution": "Some of these results are doubtful; see the notes after them.", "values": {"magnetic_order": "ferromagnetic", "kind_of_order_is_decided_in_this_method": false, "net_moment_μB_per_formula_unit": 2.12, "magnetisation_T": 0.18, "site_moments_μB": {"V1": 0.67, "V2": 0.56, "Ru1": -0.07, "Ru2": -0.13, "Ru3": -0.12}, "spin_polarisation_at_fermi_level_percent": 65, "list_of_orders": [{"order": "parallel spins", "energy_meV_per_magnetic_atom": 0}, {"order": "spins opposed in none of the V1–V1 pairs at 3.00 Å and all of the V2–V2 pairs at 6.52 Å", "energy_meV_per_magnetic_atom": 0.2}, {"order": "spins opposed in 1/5 of the V1–V1 pairs at 3.00 Å and none of the V2–V2 pairs at 6.52 Å", "energy_meV_per_magnetic_atom": 7.9}]}, "structure": {"cell": {"a": 3.004, "c": 15.581}, "sites": [["V", "2g", 0, 0, 0.0962], ["V", "2g", 0, 0, 0.2907], ["Ru", "1c", 0.5, 0.5, 0], ["Ru", "2h", 0.5, 0.5, 0.1887], ["Ru", "2h", 0.5, 0.5, 0.3754], ["In", "1b", 0, 0, 0.5]], "relaxed_in": "r²SCAN", "starting_structure": "a calculated one from the Alexandria database"}, "ground_state": {"method": "r²SCAN", "program": "dft", "energy_above_hull_meV_per_atom": 6}, "notes_on_the_results": {"notes": ["By their coarse meshes of k-points, the list's energies can be several meV off.", "The magnetic order is undecided, since the lowest states are too close to rank with confidence. One of them has opposed spins and no net moment, and the values are for another.", "This is the lowest state found from 28 collinear starts. The list's distances and energies, per V, are from rougher runs with fewer k-points, on the structure relaxed from parallel spins. With the two compared states relaxed and with the full k-points, the best other state lies 0.2 meV per V higher. The list leaves out further states, from +8.4 up."]}}